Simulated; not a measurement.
{"formula": "Mg3NF3", "space_group": "Pm-3m", "property": "infrared spectrum", "method": {"name": "r²SCAN, from the harmonic vibrations at Γ and the Born charges", "program": "dft", "known_error": "In our tests of r²SCAN on 200 measured infrared and Raman lines of 41 crystals, half of the frequencies were within 1.6% and nine in ten within 7%, soft ones worst, but no intensity was compared with a measurement."}, "notes": ["The lines are at their harmonic, transverse frequencies. Stability away from Γ wasn't calculated. Intensities are areas, averaged over directions and for a mole of the formula as it's written. A relative one has the largest as 100, and is null where symmetry forbids the line. Only the main shares of the kinetic energy are given. A line with no motion named may still stretch bonds.", "The remaining notes are on the crystal's structure and ground state.", "The gap in r²SCAN is typically 20 to 30% too narrow, by our tests."], "values": {"infrared_active_lines": 4, "strongest_line_cm-1": 318, "its_intensity_km_per_mol": 1929, "total_intensity_km_per_mol": 2991, "highest_polar_longitudinal_frequency_cm-1": 706, "lines": [{"frequency_cm-1": 201, "symmetry": "T1u", "relative_intensity": 5, "raman_active": false, "kinetic_energy": "F 86%"}, {"frequency_cm-1": 218, "symmetry": "T2u", "relative_intensity": null, "raman_active": false, "kinetic_energy": "Mg 83%, F 17%"}, {"frequency_cm-1": 318, "symmetry": "T1u", "relative_intensity": 100, "raman_active": false, "kinetic_energy": "F 57%, Mg 42%", "motion": "stretches Mg–F"}, {"frequency_cm-1": 322, "symmetry": "T2u", "relative_intensity": null, "raman_active": false, "kinetic_energy": "F 83%, Mg 17%", "motion": "stretches Mg–F"}, {"frequency_cm-1": 405, "symmetry": "T1u", "relative_intensity": 3, "raman_active": false, "kinetic_energy": "Mg 83%"}, {"frequency_cm-1": 598, "symmetry": "T1u", "relative_intensity": 47, "raman_active": false, "kinetic_energy": "N 81%", "motion": "stretches Mg–N"}]}, "structure": {"cell": {"a": 4.205}, "sites": [["Mg", "3c", 0, 0.5, 0.5], ["N", "1b", 0.5, 0.5, 0.5], ["F", "3d", 0.5, 0, 0]], "relaxed_in": "r²SCAN", "starting_structure": "a measured one from the Crystallography Open Database"}, "ground_state": {"method": "r²SCAN", "program": "dft", "energy_above_hull_meV_per_atom": 0, "magnetic_order": "none"}, "notes_on_the_results": {"notes": ["By symmetry, the optical modes are 4T1u, seen in infrared spectra alone; and 2T2u, seen in neither.", "The Born charges, as means over directions and each element's atoms, are 1.92 for Mg, −1.97 for N and −1.27 for F. A flat surface's strongest phonon polariton, at which the permittivity is −1, lies at 669 cm⁻¹."]}, "run_times": {"this_property": ["r²SCAN DFPT Γ-point phonons, permittivity and Born charges with their ground state (7 atoms, 128 k-points, 128-point k-mesh for the field's response in a reduced basis): 56 s on 4 vCPUs (AMD EPYC)."]}}